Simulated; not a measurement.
{"formula": "NiPt2Zn3", "space_group": "P-3m1", "property": "plasma frequency and Fermi velocity", "method": {"name": "r²SCAN", "program": "The DFT code and BoltzTraP2 26.3.1", "known_error": "In our tests on 28 metals, its plasma frequencies missed the measured ones by 13% in the median and were mostly too high, most of all in the magnets Fe and FeSn, at 1.7 and 2.6 times the measured."}, "notes": ["BoltzTraP2 interpolated the bands from 624 irreducible k-points. The sums over the Fermi surface are at 300 K, without spin–orbit coupling. The plasma frequency is Drude's, unscreened. All electrons are taken to have one mean free path λ, which isn't calculated. Correlations that make electrons heavier are left out.", "These are the figures of the magnetic order that is given, and can change much with that order."], "caution": "The crystal's structure or ground state is in some doubt; see the notes after the results.", "structure": {"cell": {"a": 4.231, "c": 10.383}, "sites": [["Ni", "2d", "1/3", "2/3", 0.1655], ["Pt", "1a", 0, 0, 0], ["Pt", "1b", 0, 0, 0.5], ["Pt", "2d", "1/3", "2/3", 0.6712], ["Zn", "2c", 0, 0, 0.2444], ["Zn", "2d", "1/3", "2/3", 0.4111], ["Zn", "2d", "1/3", "2/3", 0.9184]], "relaxed_in": "r²SCAN", "starting_structure": "a calculated one from the Alexandria database"}, "values": {"plasma_frequency_eV": 5.08, "rms_fermi_velocity_1e5_m_per_s": 6.17, "resistivity_times_mean_free_path_1e-16_ohm_m2": 14.5, "lowest_plasma_frequency_eV": 4.9, "highest_plasma_frequency_eV": 5.16, "resistivity_times_mean_free_path_along_best_axis_1e-16_ohm_m2": 13.3, "resistivity_times_mean_free_path_along_worst_axis_1e-16_ohm_m2": 17.7}, "ground_state": {"method": "r²SCAN", "program": "dft", "energy_above_hull_meV_per_atom": 42, "magnetic_order": "antiferromagnetic", "kind_of_order_is_decided_in_this_method": false}, "notes_on_the_results": {"notes": ["The plasma frequency is 5.16 eV in the ab plane and 4.90 along c, with a root mean square of 5.08. On their own k-mesh, these sums have 0.35 states per eV and atom at the Fermi level.", "The resistivity times λ is 13.3 × 10⁻¹⁶ Ω m² in the ab plane and 17.7 along c, with a harmonic mean of 14.5.", "The remaining notes are on the crystal's structure and ground state.", "Another structure of this formula, one from Alexandria in space group P4/mmm, lies 20 meV per atom below the crystal.", "The magnetic order is undecided, since the lowest states are too close to rank with confidence. DFT often gives a metal weak moments that the real one lacks, so this one's may not be real."]}, "run_times": {"this_property": ["r²SCAN single point with band energies, 11 runs (24 atoms, 288 k-points, spin-polarised): from 31 s (bands at 38 k-points) to 4.4 min (bands at 312 k-points) on 16 vCPUs, summing to 22 min.", "BoltzTraP2, band interpolation and Boltzmann transport, 4 runs (24 atoms, 26 bands): from 15 s (38 irreducible k-points) to 24 s (624 irreducible k-points) on 4 vCPUs (AMD EPYC), summing to 77 s.", "Together these used 6.0 vCPU-hours."]}}